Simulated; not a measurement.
{"formula": "CsRbAuSb", "space_group": "P2_1/m", "property": "phonon spectrum", "method": {"name": "harmonic phonons by finite displacements in r²SCAN+rVV10", "program": "The DFT code for the forces and phonopy 4.13 for the interpolation, with our own scripts for the force constants and sums", "known_error": "In our tests of r²SCAN on insulators without moments, the highest optical frequency at Γ, without any longitudinal shift, was typically 1.3% from the measured one (91 crystals) and the entropy at 298 K 1.2% (62), with nine in ten within about 6 and 4%, but one soft polar mode was 30% too low."}, "notes": ["The force constants are from frozen waves at 8 distinct wavevectors, on a superlattice that is at least 12 Å across.", "The LO–TO splitting is from Born charges and ε∞ found by perturbation theory with r²SCAN.", "The optical frequencies at Γ are without the shift of the longitudinal modes.", "The sums over the modes are given whether or not the crystal survives to each temperature, and leave out anharmonicity and thermal expansion.", "An instability between the calculated wavevectors could be missed, as could a weak one to a uniform strain.", "The Debye temperature is that of a Debye spectrum with the same mean frequency, and can lie far from the usual one, which rests on the sound waves.", "The dispersion's lines are in the reciprocal axes of the conventional cell, and run from Γ up to the wave that doubles the primitive cell. A point with * is interpolated, which is least sure for the lowest branches, and can make a real mode imaginary. At ζ = 0 the longitudinal modes have their shift for that direction.", "Wavevectors q are in the reciprocal axes of the conventional cell.", "The values leave out spin–orbit coupling.", "The remaining notes are on the crystal's structure and ground state.", "Without spin–orbit coupling, a narrow gap in r²SCAN+rVV10 of a compound of Sb, Te, Hg or Tl can be too wide as well as too narrow."], "structure": {"cell": {"a": 6.425, "b": 6.957, "c": 7.38, "beta": 110.24}, "sites": [["Cs", "2e", 0.4629, 0.25, 0.8553], ["Rb", "2e", 0.8152, 0.25, 0.5404], ["Au", "2a", 0, 0, 0], ["Sb", "2e", 0.2109, 0.25, 0.2726]], "relaxed_in": "r²SCAN+rVV10", "starting_structure": "a calculated one from the Open Quantum Materials Database"}, "values": {"has_imaginary_modes": false, "highest_frequency_cm-1": 185, "optical_frequencies_at_gamma_cm-1": [31, 31, 40, 40, 49, 49, 52, 54, 61, 64, 64, 72, 72, 72, 76, 94, 94, 130, 148, 164, 179], "highest_longitudinal_frequency_at_gamma_cm-1": 185, "frequencies_at_zone_boundary_cm-1": {"q = (0, 1/2, 0)": [19, 19, 29, 29, 34, 34, 45, 45, 49, 49, 56, 56, 66, 66, 71, 71, 76, 76, 94, 94, 140, 140, 176, 176], "q = (0, 1/2, 1/2)": [20, 20, 33, 33, 36, 36, 45, 45, 49, 49, 57, 57, 61, 61, 68, 68, 76, 76, 97, 97, 141, 141, 173, 173], "q = (1/2, 0, 1/2)": [22, 23, 28, 34, 34, 36, 42, 42, 50, 52, 55, 58, 60, 72, 73, 74, 78, 80, 90, 92, 130, 148, 164, 179], "q = (1/2, 0, 0)": [23, 28, 29, 36, 36, 43, 45, 50, 52, 52, 54, 55, 57, 66, 68, 68, 78, 80, 90, 95, 130, 149, 165, 182], "q = (0, 0, 1/2)": [24, 26, 30, 34, 34, 39, 40, 49, 49, 53, 53, 59, 59, 59, 69, 70, 73, 76, 94, 100, 129, 150, 166, 184], "q = (1/2, 1/2, 0)": [24, 24, 34, 34, 36, 36, 42, 42, 54, 54, 58, 58, 62, 62, 65, 65, 80, 80, 93, 93, 140, 140, 173, 173], "q = (1/2, 1/2, 1/2)": [31, 31, 35, 35, 39, 39, 43, 43, 45, 45, 56, 56, 64, 64, 73, 73, 79, 79, 90, 90, 140, 140, 174, 174]}, "dispersion_cm-1": {"(ζ, 0, 0)": {"ζ = 0": [0, 0, 0, 31, 31, 40, 42, 49, 49, 52, 54, 64, 64, 65, 72, 72, 73, 81, 94, 98, 130, 148, 164, 182], "ζ = 1/8*": [7, 10, 15, 31, 33, 39, 40, 49, 51, 52, 55, 63, 64, 65, 68, 72, 75, 82, 93, 97, 130, 148, 164, 182], "ζ = 1/4*": [14, 18, 27, 30, 36, 38, 43, 49, 51, 51, 56, 62, 63, 64, 65, 71, 76, 83, 92, 96, 130, 148, 165, 182], "ζ = 3/8*": [20, 25, 30, 34, 36, 41, 45, 47, 50, 53, 57, 58, 59, 64, 66, 70, 77, 82, 90, 95, 130, 149, 165, 182], "ζ = 1/2": [23, 28, 29, 36, 36, 43, 45, 50, 52, 52, 54, 55, 57, 66, 68, 68, 78, 80, 90, 95, 130, 149, 165, 182]}, "(0, ζ, 0)": {"ζ = 0": [0, 0, 0, 31, 34, 40, 40, 49, 49, 52, 54, 61, 64, 70, 72, 72, 72, 76, 94, 94, 130, 148, 172, 179], "ζ = 1/8*": [5, 10, 12, 30, 35, 38, 40, 48, 49, 52, 54, 60, 64, 69, 70, 72, 73, 76, 94, 94, 131, 148, 173, 179], "ζ = 1/4*": [10, 19, 21, 27, 35, 36, 41, 48, 48, 52, 53, 60, 65, 68, 69, 74, 74, 76, 94, 94, 133, 147, 173, 178], "ζ = 3/8*": [15, 23, 27, 27, 32, 38, 42, 46, 47, 51, 54, 58, 65, 68, 69, 73, 75, 76, 94, 94, 136, 144, 175, 177], "ζ = 1/2": [19, 19, 29, 29, 34, 34, 45, 45, 49, 49, 56, 56, 66, 66, 71, 71, 76, 76, 94, 94, 140, 140, 176, 176]}, "(0, 0, ζ)": {"ζ = 0": [0, 0, 0, 31, 31, 40, 43, 49, 50, 52, 54, 62, 64, 64, 72, 72, 73, 81, 94, 95, 130, 148, 164, 185], "ζ = 1/8*": [7, 9, 13, 30, 33, 40, 42, 47, 51, 52, 55, 60, 62, 65, 70, 73, 73, 80, 93, 97, 130, 148, 164, 185], "ζ = 1/4*": [15, 17, 25, 29, 36, 39, 40, 46, 52, 53, 57, 58, 59, 66, 68, 72, 74, 78, 93, 98, 129, 149, 165, 184], "ζ = 3/8*": [22, 22, 29, 32, 37, 37, 39, 48, 50, 53, 55, 57, 58, 63, 69, 70, 75, 75, 94, 99, 129, 150, 165, 184], "ζ = 1/2": [24, 26, 30, 34, 34, 39, 40, 49, 49, 53, 53, 59, 59, 59, 69, 70, 73, 76, 94, 100, 129, 150, 166, 184]}}, "density_of_states": {"bin_width_cm-1": 10, "percent_of_modes": [0, 2, 8, 14, 13, 13, 12, 11, 2, 8, 0, 0, 1, 4, 4, 0, 3, 5, 1]}, "mean_frequency_cm-1": 72, "mean_frequency_by_element_cm-1": {"Cs": 51, "Rb": 70, "Au": 64, "Sb": 102}, "debye_temperature_of_the_mean_frequency_K": 137, "widest_gap_cm-1": 26, "branch_groups": [{"branches": 20, "range_cm-1": [0, 103], "kinetic_energy_percent": {"Cs": 30, "Rb": 30, "Au": 25, "Sb": 15}}, {"branches": 2, "range_cm-1": [129, 150], "kinetic_energy_percent": {"Sb": 96}}, {"branches": 2, "range_cm-1": [164, 185], "kinetic_energy_percent": {"Sb": 51, "Au": 48}}], "zero_point_energy_meV_per_atom": 13.3, "vibrational_free_energy_meV_per_atom": {"50 K": 10, "100 K": -2, "200 K": -42, "298 K": -95, "600 K": -300, "1000 K": -632}, "vibrational_entropy_J_per_K_mol_atoms": {"50 K": 15.8, "100 K": 29.9, "200 K": 46.1, "298 K": 55.9, "600 K": 73.2, "1000 K": 85.9}, "isochoric_heat_capacity_J_per_K_mol_atoms": {"50 K": 17.7, "100 K": 22.4, "200 K": 24.2, "298 K": 24.6, "600 K": 24.9, "1000 K": 24.9}, "isochoric_specific_heat_at_298_K_J_per_g_K": 0.183, "mean_on_site_force_constant_N_per_m": {"Cs": 22, "Rb": 26, "Au": 77, "Sb": 95}, "rms_displacement_along_one_axis_at_298_K_Å": {"Cs": 0.195, "Rb": 0.18, "Au": 0.173, "Sb": 0.167}, "rms_displacement_along_one_axis_at_0_K_Å": {"Cs": 0.054, "Rb": 0.057, "Au": 0.045, "Sb": 0.047}, "rms_displacement_by_axis_at_298_K_Å": {"Cs": {"a": 0.187, "b": 0.213, "c": 0.18}, "Rb": {"a": 0.18, "b": 0.175, "c": 0.188}, "Au": {"a": 0.183, "b": 0.175, "c": 0.175}, "Sb": {"a": 0.186, "b": 0.162, "c": 0.16}}}, "ground_state": {"method": "r²SCAN+rVV10", "program": "dft", "energy_above_hull_meV_per_atom": 0, "magnetic_order": "none"}, "notes_on_the_results": {"notes": ["The zone's boundary is listed only where a wave doubles the cell. The softest mode there has 31% of its kinetic energy on Sb, 27% on Au, 25% on Cs and 17% on Rb, and moves the atoms mostly along a. Sb moves furthest."]}, "run_times": {"this_property": ["r²SCAN+rVV10 single point (8 atoms, 96 k-points): 21 s on 4 vCPUs (Intel Xeon).", "r²SCAN+rVV10 single point, 69 runs: from 9 s (8 atoms, 96 k-points) to 86 s (16 atoms, 48 k-points) on 16 vCPUs, summing to 32 min.", "r²SCAN DFPT permittivity and Born charges with their ground state (8 atoms, 72 k-points, further k-points of its own for the field's response): 51 s on 16 vCPUs (Intel Xeon).", "phonopy, phonon spectrum and thermal properties from given force constants (8 atoms): 3 s on 4 vCPUs (AMD EPYC).", "phonopy, phonon density of states from given force constants (8 atoms): 3 s on 4 vCPUs (AMD EPYC).", "phonopy, phonon dispersion from given force constants (8 atoms): 2 s on 4 vCPUs (AMD EPYC).", "Together these used 8.8 vCPU-hours."]}}